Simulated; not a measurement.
{"formula": "CaHPO3·H2O", "space_group": "P2_1/c", "property": "band gap", "method": {"name": "HSE06, without phonons or spin–orbit coupling, but for the values that name the coupling", "program": "dft"}, "notes": ["Coordinates of k are in the reciprocal axes of the conventional cell."], "structure": {"cell": {"a": 7.52, "b": 6.67, "c": 7.904, "beta": 109.88}, "sites": [["Ca", "4e", 0.1075, 0.1333, 0.3486], ["H", "4e", 0.3132, 0.0549, 0.7182], ["H", "4e", 0.3955, 0.7311, 0.5146], ["H", "4e", 0.4984, 0.0888, 0.6749], ["P", "4e", 0.2272, 0.6391, 0.5119], ["O", "4e", 0.067, 0.704, 0.9556], ["O", "4e", 0.1803, 0.0211, 0.8635], ["O", "4e", 0.2616, 0.559, 0.7], ["O", "4e", 0.3604, 0.1032, 0.6244]], "relaxed_in": "r²SCAN+rVV10", "starting_structure": "a measured one from the Crystallography Open Database"}, "values": {"band_gap_eV": 8.11, "gap_type": "indirect, but nearly direct", "valence_top_at": "zone-boundary point k = (0.5, 0, 0)", "conduction_bottom_at": "Γ", "least_direct_gap_eV": 8.13, "least_direct_gap_at": "Γ", "band_gap_with_spin_orbit_eV": 8.11}, "ground_state": {"method": "r²SCAN+rVV10", "program": "dft", "energy_above_hull_meV_per_atom": 18, "band_gap_eV": 6.88, "magnetic_order": "none"}, "notes_on_the_results": {"notes": ["Spin–orbit coupling doesn't change the gap in r²SCAN on this structure, and so is taken not to change HSE06's."], "on_the_method": {"known_error": "In our tests on 19 crystals other than halides to which it gave over 6 eV, HSE06 missed the measured gap, mostly an edge of absorption, by 0.65 eV on average, and was usually too narrow."}}, "run_times": {"this_property": ["HSE06 single point with band energies (36 atoms, 20 k-points, bands at 6 k-points): 28 s on 16 vCPUs (AMD EPYC).", "r²SCAN single point (36 atoms, 24 k-points): 14 s on 4 vCPUs (AMD EPYC).", "r²SCAN single point (36 atoms, 120 k-points): 12 s on 16 vCPUs (AMD EPYC).", "r²SCAN single point with band energies, 2 runs (36 atoms, 24 k-points): 7 s (bands at 20 k-points) and 16 s (bands at 85 k-points) on 16 vCPUs (AMD EPYC).", "r²SCAN+SOC single point with band energies (36 atoms, 24 k-points, with a search for the band edges over many further k-points): 23 s on 16 vCPUs (AMD EPYC).", "Together these used 24 vCPU-minutes.", "Of these, the runs added for a study of the band edges with spin–orbit coupling (methods run: r²SCAN, r²SCAN+SOC) used 16 vCPU-minutes.", "A calculation may also rest on runs that weren't added for it."]}}